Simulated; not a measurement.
{"formula": "RbGaCr2O8", "space_group": "C2/m", "property": "point defect", "of": {"defect": "Ga vacancy"}, "method": {"name": "r²SCAN supercell at one k-point, searched from several starting structures in PBEsol, corrected for its size, and set against HSE06's band edges", "program": "VASP 6.6.1, with our DFT code for the band edges and the permittivity, and pydefect 0.10.1 for the correction"}, "notes": ["Charges from +3 to −3 were calculated, in a supercell of 48 atoms whose images lie 9.7 Å apart. There, at one mean-value k-point, away from Γ, VASP relaxed 50 defect structures with PBEsol, and then, with r²SCAN, the best at each charge that the defect held. A relaxation stops, often at its first step in the second functional, once it is predicted to gain under 4 meV more in the first or 8 meV in the second, and that gain is counted. One that runs out of steps may have up to 50 meV left. The size correction (after Kumagai and Oba) uses a static permittivity of 5.4 to 9.1 by axis.", "Only the nearest neighbours are listed, so longer bonds may be left out.", "The remaining notes are on the crystal's structure and ground state.", "In a chromate or an alkali metal's vanadate, the gap in r²SCAN can be too wide, as four were by 15 to 23% in our tests."], "caution": "Some of these results are doubtful; see the notes after them.", "structure": {"cell": {"a": 8.59, "b": 5.442, "c": 8.035, "beta": 95.94}, "sites": [["Rb", "2a", 0, 0, 0], ["Ga", "2c", 0, 0, 0.5], ["Cr", "4i", 0.3771, 0, 0.695], ["O", "4i", 0.2278, 0, 0.5518], ["O", "4i", 0.3231, 0, 0.8794], ["O", "8j", 0.0159, 0.2491, 0.327]], "relaxed_in": "r²SCAN", "starting_structure": "a calculated one from the Materials Cloud three-dimensional crystals database, as copied in the data set Massive Atomic Diversity"}, "values": {"stable_charges": null, "transition_levels": null, "formation_energy_with_fermi_level_at_valence_band_top_eV": null, "formation_energy_with_fermi_level_in_mid_gap_eV": null}, "ground_state": {"method": "r²SCAN", "program": "our DFT code", "energy_above_hull_meV_per_atom": 0, "magnetic_order": "none"}, "notes_on_the_results": {"notes": ["The band edges are HSE06's, by our DFT code, 3.8 eV apart. Aligned by the mean electrostatic potential, HSE06's valence-band top lies 0.67 eV below r²SCAN's, and its conduction-band bottom 0.44 eV above r²SCAN's, whose gap is 2.65 eV with the supercell's settings. Unless it is said below, a deep level stays put while those edges move, so its depth changes by that edge's shift.", "The defect's levels aren't settled, since at a charge of +3 and +1 the whole cell rearranged. Started from the same rearrangement, the perfect supercell gains nothing that matters in PBEsol, so the rearrangement is the defect's own, and reaches too far for this cell.", "The study goes on without counting those runs of the defect, so none of the numbers below is settled. As the Fermi level rises through the gap, the defect's charge goes from +1 to −1, then −2, then −3. (+1/−1) lies 1.42 eV above the valence-band top and 2.34 eV below the conduction-band bottom. It takes more than one electron at once, but there the charge 0 lies 0.04 eV higher, so near that a negative U isn't shown. (−1/−2) lies 2.53 eV above the valence-band top and 1.23 eV below the conduction-band bottom. (−2/−3) lies 2.61 eV above the valence-band top and 1.15 eV below the conduction-band bottom: its hole traps itself on and around one O (one with 1 Cr and 1 Rb neighbours). That comes from the closed shell's own orbital, counted from the band edge, which avoids the self-interaction that spreads such a carrier. This level moves with that edge, so HSE06's shift is no part of its depth.", "At a charge of −3, its 6 nearest O (at first 1.96 Å away) move about 0.2 Å outwards. At a charge of −1, its 6 nearest O (at first 1.96 Å away) move by up to 0.3 Å outwards and 0.4 Å inwards, and two O have formed a bond of 1.38 Å. At a charge of +1, one O atom nearby moves 1.9 Å, and then has 2 O at 1.40 to 1.47 Å, while 2 other O atoms move 1.0 to 1.6 Å. At a charge of −2 the defect has the trapped hole. 48% of its orbital is on one O, with 41% in all on two more O nearby. The first O's bond to Cr, of 1.59 Å, lengthens by 0.05 Å, and its bond to Rb, of 2.81 Å, lengthens by 0.04 Å.", "Formation energy, not settled: 4.57 eV with the Fermi level in mid-gap (3.62 eV at the valence-band top and 0.31 eV at the conduction-band bottom), with a chemical potential, counted from the element at 0 K, of −4.36 eV for Ga, in equilibrium with solid Ga₂O₃ from the Materials Project, solid Rb₂Cr₂O₇ from the Materials Project and solid RbCr₃O₈ from the Materials Project. By these energies the crystal can't form from O₂ at 1000 K and 1 bar (−1.10 eV for O), so the growth that needs the least of that gas is taken, whether or not it is the best.", "At a charge of +1 the defect can capture an electron from the conduction-band bottom, which frees 2.30 eV. Its luminescence isn't settled, since its levels aren't, so these numbers are only for information. The atoms then move, by 8.8 amu^½ Å in mass-weighted distance, and give 1.36 eV to phonons, so the emission peaks at 0.94 eV. Of that relaxation, 0.29 eV is the correction for the cell's size, mostly for the ions' polarisation beyond it. The motion and its forces are only those within the cell. By the forces that set off that motion, the phonons' mean energy is 32 meV, and so the Huang–Rhys factor is 43. That makes the band 0.49 eV wide at half its height in the cold, and 0.66 eV at 300 K. The two states' parabolas cross 0.16 eV up, which is the classical barrier to capture without light. Any error in HSE06's gap passes into these energies. This capture is at the level (+1/0), 1.46 eV above the valence-band top and 2.30 eV below the conduction-band bottom. That isn't among the levels above, since the state at a charge of 0 misses being stable by 0.04 eV where it comes nearest. In that state, with one unpaired electron and 86% of the atoms' spin on two O, one O atom nearby moves 1.6 Å towards the site, and then has 1 Cr at 1.58 Å, while one other O atom moves 1.2 Å, and two O have formed a bond of 1.31 Å.", "At a charge of +3, +1 and −1 at least one starting structure didn't settle, or rearranged the whole cell, and is left out. At a charge of −1 or above, the vacancy's holes can bond the anions around it in many ways. So further starting structures brought those anions together, or moved one towards the empty site. The most promising new structures, if any, were also relaxed in r²SCAN, and count where it finds them clearly lower. A still lower one isn't ruled out.", "These further numbers aren't settled. States at a charge of +3 and +1 aren't counted, since the whole cell rearranged. If they are counted, then by r²SCAN's own states, at +3, +2, +1, 0, −1, −2 and −3, without the trapped one, (+3/+1) lies 0.02 eV above the valence-band top, and (+1/−1) lies 1.73 eV below the conduction-band bottom. The formation energy in mid-gap is then 4.27 eV, under the conditions of growth that favour the defect most."], "on_the_method": {"known_error": "This sort of defect wasn't checked systematically, but donors' levels deeper than 0.1 eV were 0.4 eV from measured ones on average, and anion vacancies' 0.6 eV; formation energies were 0.5 eV off for Schottky and Frenkel pairs, nearly all in halides, and a like calculation of neutral oxygen vacancies was 0.8 eV off."}}, "run_times": {"this_property": ["Our DFT code, r²SCAN single point (12 atoms, 48 k-points): 9 s on 4 vCPUs (Intel Xeon).", "Our DFT code, HSE06 single point with band energies (12 atoms, 63 k-points, bands at 5 k-points): 86 s on 16 vCPUs (AMD EPYC).", "Our DFT code, r²SCAN single point with band energies (12 atoms, 108 k-points, bands at 4 k-points): 12 s on 4 vCPUs (Intel Xeon).", "Our DFT code, r²SCAN DFPT Γ-point phonons, permittivity and Born charges with their ground state (12 atoms, 96 k-points, further k-points of its own for the field's response): 29 s on 16 vCPUs (AMD EPYC).", "pydefect, finite-size charge corrections, 60 runs: 1 to 4 s each on 4 vCPUs, summing to 2.2 min.", "Its runs, timed or not, include those on the perfect crystal, and any on an element, but not those behind its hull of competing phases."]}}